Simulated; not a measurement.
{"formula": "Cu2ZnO4", "space_group": "I4_1/a", "property": "spin–orbit splittings at the band edges", "method": {"name": "r²SCAN with spin–orbit coupling", "program": "dft", "known_error": "In our tests on 11 semiconductors with no atom heavier than tellurium, r²SCAN's split-off energies were typically 5% under the measured ones (in Carrier and Wei, arXiv:cond-mat/0403409), while its gaps are usually too narrow, and its spin splittings have had only one test against measurement (Sakano et al., arXiv:1205.3005)."}, "notes": ["The bands, and so the gap, were made self-consistent with spin–orbit coupling, with no atom moved.", "The crystal has an inversion, which with time reversal keeps every level twofold, so no band's spins are split.", "Coordinates of k are in the reciprocal axes of the conventional cell.", "The remaining notes are on the crystal's structure and ground state.", "The gap of an oxide of Zn, Cd, In or tetravalent Sn in r²SCAN is often half the real one."], "structure": {"origin_choice": 2, "cell": {"a": 5.924, "c": 8.123}, "sites": [["Cu", "8c", 0, 0, 0], ["Zn", "4b", 0, 0.25, 0.625], ["O", "16f", 0.0654, 0.0016, 0.2213]], "relaxed_in": "r²SCAN", "starting_structure": "a calculated one from the Materials Project"}, "values": {"r²SCAN_gap_without_the_coupling_eV": 0.32, "r²SCAN_gap_with_the_coupling_eV": 0.31, "valence_top_at": "Γ", "conduction_bottom_at": "near k = (0, 0, 0.67)", "valence_spin_splitting_meV": 0, "valence_spin_splitting_coefficient_α_eV_Å": 0, "conduction_spin_splitting_meV": 0, "conduction_spin_splitting_coefficient_α_eV_Å": 0}, "ground_state": {"method": "r²SCAN", "program": "dft", "energy_above_hull_meV_per_atom": 79, "magnetic_order": "none"}, "notes_on_the_results": {"notes": ["Without the coupling, neither edge is a threefold level that lies clear of the other bands, so no split-off energy is given.", "The remaining notes are on the crystal's structure and ground state.", "The crystal lies 79 meV per atom above another structure of this formula, one from the Materials Project in space group Fd-3m."]}, "run_times": {"this_property": ["r²SCAN+SOC single point with band energies (14 atoms, 5×5×5 k-mesh, with a search for the band edges over many further k-points): 14 s on 16 vCPUs (AMD EPYC)."]}}